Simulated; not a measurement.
{"formula": "K4BaH6", "space_group": "Cmcm", "property": "band gap", "method": {"name": "HSE06, without phonons or spin–orbit coupling, but for the values that name the coupling", "program": "dft", "known_error": "In our tests on 150 semiconductors to which it gave 1 to 4 eV, HSE06 missed the measured gap by 0.3 eV on average, and was up to about 1 eV too narrow in ionic ones."}, "notes": ["Coordinates of k are in the reciprocal axes of the conventional cell."], "structure": {"cell": {"a": 3.921, "b": 13.146, "c": 18.858}, "sites": [["K", "8f", 0, 0.0903, 0.1365], ["K", "8f", 0, 0.361, 0.0442], ["Ba", "4c", 0, 0.8336, 0.25], ["H", "4a", 0, 0, 0], ["H", "4c", 0, 0.2022, 0.25], ["H", "8f", 0, 0.2672, 0.5987], ["H", "8f", 0, 0.4376, 0.1732]], "relaxed_in": "r²SCAN", "starting_structure": "a calculated one from the Alexandria database"}, "values": {"band_gap_eV": 3.87, "gap_type": "indirect, but nearly direct", "valence_top_at": "zone-boundary point k = (0, 1, 0)", "conduction_bottom_at": "Γ", "least_direct_gap_eV": 3.9, "least_direct_gap_at": "Γ", "band_gap_with_spin_orbit_eV": 3.86}, "ground_state": {"method": "r²SCAN", "program": "dft", "energy_above_hull_meV_per_atom": 40, "band_gap_eV": 3.23, "magnetic_order": "none"}, "notes_on_the_results": {"notes": ["The gap with spin–orbit coupling is HSE06's, less the 0.01 eV that the coupling takes from the gap in r²SCAN on this structure."]}, "run_times": {"this_property": ["HSE06 single point with band energies (22 atoms, 15 k-points, bands at 5 k-points): 19 s on 16 vCPUs (Intel Xeon).", "r²SCAN+SOC single point with band energies (22 atoms, 24 k-points, with a search for the band edges over many further k-points): 15 s on 16 vCPUs (Intel Xeon).", "Together these used 9.1 vCPU-minutes.", "Of these, the runs added for a study of the band edges with spin–orbit coupling (methods run: r²SCAN+SOC) used 4.0 vCPU-minutes.", "A calculation may also rest on runs that weren't added for it."]}}